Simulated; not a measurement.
{"formula": "Nb2CoSi2", "space_group": "C2/m", "property": "magnetic moments under pressure", "method": {"name": "r²SCAN, from cells of slightly less and more volume with the shape and atoms relaxed, at 0 K", "program": "dft", "known_error": "In our tests of r²SCAN on three strongly magnetic metals, the net moment's fall with pressure was within 12% of the measured one in two of them, but three times too small in YFe₂, and in 29 crystals whose d ln m/d ln V was 1 or more, another meta-GGA found no magnetic order in half, and typically differed by a factor of two in the rest."}, "notes": ["The remaining notes are on the crystal's structure and ground state.", "r²SCAN puts the magnetic metals Cr, Fe and Co too low in energy beside many of their compounds, so one that has been made can seem unstable, most of all where that element is among its competing phases.", "r²SCAN can give a metal moments that are too large, or that the real one lacks, and can choose the wrong order."], "caution": "The crystal's structure or ground state is in some doubt; see the notes after the results.", "values": {"log_moment_slope_with_log_volume": 3.58, "hydrostatic_bulk_modulus_GPa": 209}, "structure": {"cell": {"a": 9.655, "b": 3.677, "c": 9.101, "beta": 118.85}, "sites": [["Nb", "4i", 0.0141, 0, 0.1786], ["Nb", "4i", 0.1913, 0, 0.6035], ["Co", "4i", 0.285, 0, 0.1324], ["Si", "4i", 0.357, 0, 0.932], ["Si", "4i", 0.4828, 0, 0.6197]], "relaxed_in": "r²SCAN", "starting_structure": "a calculated one from the Open Quantum Materials Database"}, "ground_state": {"method": "r²SCAN", "program": "dft", "energy_above_hull_meV_per_atom": 19, "magnetic_order": "antiferromagnetic"}, "notes_on_the_results": {"notes": ["With 2% less and more volume (steps of 0.02 in ln V), and the shape and atoms relaxed, in the same magnetic order, the pressure changes by +4.37 and −4.01 GPa, which is a bulk modulus of 209 GPa. Each 1% of volume changes a by 0.32%, b by 0.37% and c by 0.33%, and the angles too.", "The integral of the spin density's size, which is 0.20 μB per atom, changes by −7.35% when squeezed and by +6.98% when stretched, so d ln m/d ln V is 3.58.", "The remaining notes are on the crystal's structure and ground state.", "The crystal lies 19 meV per atom above another structure of this formula, one built by analogy with a form of Nb₂CoB₂, in space group Immm."]}, "run_times": {"this_property": ["r²SCAN relaxation in a fixed cell, 7 runs (20 atoms, 320 k-points, spin-polarised): from 41 s (2 steps) to 80 s (4 steps) on 16 vCPUs, summing to 8.0 min."]}}